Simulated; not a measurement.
{"step": "OH* → H* + O*", "face": "CoSi₂(110)", "about": "Part of a network of reactions for the thermal atomic layer deposition of CoSi2 on itself. The slab was cut from the crystal at rev-vdW-DF2's lattice (a = 5.349 Å), and is 7.6 Å thick, with its lowest 60% of atoms held and Co and Si outermost. In rev-vdW-DF2 its surface energy is 16% above that of the lowest face that was tried, (111), at chemical potentials midway between those of the film's equilibria with its two neighbouring solids. In rev-vdW-DF2's tests of this slab with Cl, CO and an adatom, a finer k-mesh than the energies' moved an energy of adsorption by up to 0.03 eV (1.8%), a wider cell (where the site was the same) by 0.02 eV (1.3%), and more held layers by 0.03 eV (1.8%), where the percentages are of those energies' mean size.", "method": "Plane-wave PAW DFT in our DFT code. rev-vdW-DF2 made the structures and vibrations, from starts that learned potentials proposed, and r²SCAN+rVV10, optB88-vdW and RPBE are single points on those structures. optB88-vdW is close kin to rev-vdW-DF2, so their agreement shows little, and RPBE has no dispersion, so it binds large fragments too weakly. A star marks what is adsorbed. Each fragment is alone in its cell on a clean face, where a film that grows is crowded and rough. Energies are electronic, with no zero-point energy unless they say so. The slab is Co30Si60, with its lowest 54 atoms held, in a cell of 1.21 nm² by 22.5 Å, with a dipole correction. Its k-mesh is 2×2 shifted for structures and 3×3 shifted for energies, which are extrapolated from a Gaussian smearing of 0.2 eV. Each energy had a search for lower electronic states. rev-vdW-DF2's also tested for a magnet, and the other methods have spin only where it found one. Wavenumbers are with the slab held still, so by the reduced mass the stretch of a bond to one of its atoms is too low, by up to about half where that atom is much the lighter. Reactants and products are each at their lowest found, and apart, from runs that aren't among those timed here. Atoms count as bonded within 1.22 times the sum of their covalent radii plus 0.1 Å, and hollows of different stacking aren't told apart.", "search": "The learned potential PET-MAD began 18 scans and 40 guesses with the bonds half made, and refined the lowest, which it also tried at 24 other places. Another learned potential climbed from 32 copies of the lowest tops. DFT tried 2 of the lowest paths, and a lower one may exist. Moves between sites and conformers are taken to be faster than the step. One calculator jumped between all these structures, which is the likely cause of any warning on its trajectory's energy.", "known_errors": ["Against 15 barriers of small molecules on Ru, Rh, Ir and NiAl, derived from measurements (three are those of functionals that match molecular beams, one of them RPBE), the mean absolute error was 0.41 eV (46% of the mean size) in rev-vdW-DF2, 0.50 (55%) in r²SCAN+rVV10, 0.35 (39%) in optB88-vdW and 0.16 (18%) in RPBE. On average rev-vdW-DF2 put the 7 from the gas 0.56 eV (77%) too low, the 5 splittings on the surface 0.29 eV (31%) too low and the 3 recombinations 0.28 eV (22%) too high. In rev-vdW-DF2, 29 differences between them of over 0.2 eV (0.87 on average) were 58% off, and 86% had the right sign. So rev-vdW-DF2 missed our pass mark (0.2 eV and 25%, with differences under 50% off and 85% right in sign). RPBE met it. Trends between faces are barely tested. No measured case had a halogen, a precursor or a large ligand, or was on Mo or a silicide.", "A random 162 steps were searched again on PET-MAD alone, about three times as hard and from another seed. In rev-vdW-DF2 its top was over 0.1 eV lower (about 14% of a typical barrier) in 24, and that much higher in 11. Only 10 of the lower ones were converged saddles that lead to the products, and those were at most 0.5 eV lower.", "As a test of the program alone, VASP made r²SCAN+rVV10 single points on the same structures for 1099 steps of smaller fragments without spin. Its barriers differed from our DFT code's by a mean 0.004 eV (0.6% of their mean size), and by at most 0.03."], "outcome": "The top is a saddle that was converged on DFT's forces, with a negative curvature along its mode. DFT relaxations from its two sides gave the structures before and after it. Those could stop at 0.05 eV/Å, so either may be a shelf and no true minimum.", "top_above_the_reactants_eV": {"rev-vdW-DF2": 0.83, "r²SCAN+rVV10": 0.9, "optB88-vdW": 0.85, "RPBE": 0.85, "range": "0.07 eV, 8% of their mean size (0.07 eV without RPBE)"}, "reaction_energy_eV": {"rev-vdW-DF2": -0.55, "r²SCAN+rVV10": -0.66, "optB88-vdW": -0.6, "RPBE": -0.51, "range": "0.15 eV, 26% of their mean size (0.11 eV without RPBE)", "signs": "agree"}, "rates": {"about": "By transition-state theory, at kT/h over the highest in free energy of the top and the two sides, with no tunnelling, diffusion or count of equivalent paths. Where two fragments meet, a constant is per site, and is to be multiplied by both coverages. The adsorbate's atoms vibrate harmonically on a rigid slab, with imaginary modes and those under 50 cm⁻¹ raised to that, which understates the entropy of what is loosely bound.", "°C": [200, 300, 400], "forward": {"rev-vdW-DF2_zero_point_change_to_the_top_eV": -0.16, "rev-vdW-DF2_prefactor_over_the_top_at_300_°C_per_s": "4.0e+12", "log10_rate_constant_per_s": {"rev-vdW-DF2": [5.5, 6.8, 7.7], "r²SCAN+rVV10": [4.7, 6.1, 7.1], "optB88-vdW": [5.2, 6.5, 7.5], "RPBE": [5.3, 6.6, 7.5], "range": [0.8, 0.7, 0.6], "range_without_RPBE": [0.8, 0.7, 0.6]}}, "backward": {"rev-vdW-DF2_zero_point_change_to_the_top_eV": -0.08, "rev-vdW-DF2_prefactor_over_the_top_at_300_°C_per_s": "1.2e+13", "log10_rate_constant_per_s": {"rev-vdW-DF2": [-0.8, 1.7, 3.4], "r²SCAN+rVV10": [-2.8, 0.1, 2.1], "optB88-vdW": [-1.6, 1.0, 2.9], "RPBE": [-0.7, 1.8, 3.5], "range": [2.1, 1.7, 1.4], "range_without_RPBE": [2.0, 1.6, 1.3]}}}, "in_rev-vdW-DF2": {"apart": {"OH*": "O to 2 Si", "H*": "H to 1 Co and 1 Si", "O*": "O to 2 Si"}, "along_the_path": {"before": {"eV_against_the_top_on_the_structures_mesh": -0.82, "parting_O1–H2_Å": 0.98, "bonded": "O to 2 Si"}, "top": {"eV_against_the_top_on_the_structures_mesh": 0.0, "parting_O1–H2_Å": 1.3, "bonded": "O to 2 Si"}, "after": {"eV_against_the_top_on_the_structures_mesh": -1.3, "parting_O1–H2_Å": 2.36, "bonded": "O to 2 Si; H to 1 Co and 1 Si"}}, "at_the_top": {"bonds_to_the_slab_Å": {"O1–Si(s)": [1.79, 1.81]}, "bader_charge_e": -1.21, "bader_charges_e": {"O1": -1.46, "H2": 0.24}, "work_function_eV": {"clean": 5.09, "with_it": 5.13}, "largest_move_of_a_slab_atom_Å": 0.15, "wavenumbers_cm-1": "1501i 208 376 504 841 1058", "structure_Å": "O1 0.00 0.00 1.08; H2 -1.01 0.80 0.90; Si(s) -1.02 -0.85 -0.12; Si(s) 1.46 0.21 0.03"}}, "run_times": ["a search for a fragment's poses with the learned potential PET-MAD (92 atoms): 276 s on 16 vCPUs (Intel Xeon).", "a search for a step's saddles with the learned potential PET-MAD (92 atoms): 1,691 s on 16 vCPUs (Intel Xeon).", "rev-vdW-DF2 search for a saddle and its ends in our DFT code, with the learned potential PET-MAD choosing the steps (92 atoms): 872 s on 16 vCPUs (AMD EPYC).", "rev-vdW-DF2 relaxation of a slab in our DFT code (90 atoms): 25 s on 16 vCPUs (AMD EPYC).", "rev-vdW-DF2 single point on a slab in our DFT code, with a search for lower electronic states, 3 runs (90 to 92 atoms): 28 to 615 s each on 16 vCPUs (AMD EPYC, Intel Xeon).", "r²SCAN+rVV10 single point on a slab in our DFT code, with a search for lower electronic states, 2 runs (90 to 92 atoms): 234 to 310 s each on 16 vCPUs (Intel Xeon).", "optB88-vdW single point on a slab in our DFT code, with a search for lower electronic states, 2 runs (90 to 92 atoms): 46 to 48 s each on 16 vCPUs (AMD EPYC, Intel Xeon).", "RPBE single point on a slab in our DFT code, with a search for lower electronic states, 2 runs (90 to 92 atoms): 50 to 112 s each on 16 vCPUs (Intel Xeon).", "searches for saddles and their ends with a learned potential, and not DFT (92 atoms): 14 s on one shared H100.", "rev-vdW-DF2 force constants of an adsorbate by finite differences in our DFT code (92 atoms): 283 s on 16 vCPUs (Intel Xeon)."]}